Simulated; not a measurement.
{"formula": "NaMnF3", "space_group": "Pnma", "property": "the elastic constants, and the bulk, shear and Young's moduli", "method": {"name": "small strains, starting from the crystal as relaxed in SCAN", "program": "VASP 6.6.1", "run_in": "SCAN", "as_run": ["VASP strained the relaxed crystal, in SCAN."], "in_general": "The cell is strained slightly along each independent direction, its atoms are relaxed, and the elastic constants are read from the stresses, in the ground state's own method and magnetic order. The moduli are Hill's means for a dense polycrystal at 0 K. They say how a perfect crystal gives at first, and nothing of when it yields or breaks. Our DFT code, VASP or ABINIT gives the forces and stresses, and our own scripts fit the constants to them. Outside our DFT code they also relax the atoms, and they correct VASP's stress for its cutoff."}, "notes": ["VASP strained the relaxed crystal, in SCAN."], "structure": {"cell": {"a": 5.722, "b": 7.899, "c": 5.467}, "sites": [["Na", "4c", 0.0625, 0.25, 0.5186], ["Mn", "4a", 0, 0, 0], ["F", "4c", 0.4417, 0.25, 0.374], ["F", "8d", 0.1952, 0.5663, 0.3099]], "relaxed_in": "SCAN", "starting_structure": "a measured one from the Crystallography Open Database"}, "values": {"bulk_modulus_in_GPa": 71, "shear_modulus_in_GPa": 29, "Young's_modulus_in_GPa": 78}, "notes_on_the_results": {"notes": ["Elastic constants in GPa (atoms relaxed under strains of about 1%, x along a and y in the plane of a and b): C₁₁ = 133, C₁₂ = 46.8, C₁₃ = 59.4, C₂₂ = 114, C₂₃ = 43.3, C₃₃ = 98.8, C₄₄ = 23.1, C₅₅ = 33.7, C₆₆ = 27.6.", "A polycrystal, by Hill's mean: bulk modulus 70.9 GPa, shear modulus 29.4 GPa, Young's modulus 77.6 GPa, Poisson's ratio 0.32."]}, "run_times": {"this_calculation": ["The learned potential PET-OMat, finite-difference Hessian to precondition DFT's relaxation, 7 runs (20 atoms): 11 to 12 s each on 4 vCPUs (AMD EPYC), summing to 79 s.", "VASP, SCAN relaxation in a fixed cell for the elastic constants, 5 runs (20 atoms, 72 k-points, spin-polarised): from 13 min (3 steps) to 75 min (13 steps) on 32 vCPUs, summing to 3.4 h.", "VASP, SCAN relaxation in a fixed cell for the elastic constants, 2 runs (20 atoms, 72 k-points, spin-polarised): 53 min (7 steps) and 54 min (8 steps) on 16 vCPUs (AMD EPYC).", "Together these used 138 vCPU-hours."]}}